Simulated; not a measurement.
{"material": "amorphous SiO₂/largely crystalline HfO₂ with an oxide layer of 50% Ga and 50% Nb", "family": "dipole layers between amorphous silica and largely crystalline hafnia", "design": {"dopant": "Ga", "codopant": "Nb", "share": 50}, "added_cations_1e14_per_cm2": {"Ga": 3.63, "Nb": 3.63}, "method": "Learned potentials made this structure. NEP89 quenched the two films, and PET-MAD relaxed them, and then, with every mass set to 25 u, melted the middle of the stack at 5000 K, held it at 3200 K for 4.5 ps, cooled it to 1400 K in 9 ps and then to 100 K, and relaxed it. r²SCAN at 500 eV (PAW, Γ point, dipole correction) then relaxed it for up to 12 steps, towards 0.12 eV/Å. Atoms tagged 0 stayed where the potentials put them, and those tagged 2 moved as one body. The undoped stacks' and crystalline oxides' values were calculated beforehand in the DFT code, with the same PAW files. A threshold shift is the vacuum step of a blank, which is the same stack with a layer of HfO₂, less this stack's.", "check_against_measurements": "This method missed its check: for six elements, differences between mean shifts were 0.32 V off, where 0.25 was allowed and predicting no change gives 0.44. That supports a large change's direction, and not its size. The other quantities are unchecked. No measured shift was compared for Ga. No measured shift was compared for Nb.", "limits": "There is no silicon channel, gate metal or fixed charge, and the layer was put at the interface by hand. The potentials have no explicit long-range electrostatics. PET-MAD's energies favour large dipoles more than r²SCAN's do, so it probably exaggerates differences between layers. The slab's free faces can set its gap. The melt's height is fixed by an assumed volume for each oxide, which the added thickness mostly repeats.", "note": "This is one small glass. Its step scatters from glass to glass by 0.6 to 1.2 V, depending on the layer, so only the mean of many is a prediction. A state's shares are as the DFT code divides it among the atoms, and another division would give other shares.", "zero_of_the_shifts": "The blank only adds HfO₂ to HfO₂, which should shift nothing, yet its vacuum step lies 0.26 ± 0.05 V from that of the stack with no layer, for an unknown cause. So the zero of these shifts is unsure by about that much, and those from the blank were mostly more negative than the measured ones. This layer's mean shift is negative from the blank and positive from the stack with no layer, so the calculation doesn't show which way it moves a threshold.", "threshold_shift_of_all_cells_V": {"mean": -0.053, "standard_error": 0.07, "cells": 127, "mean_from_the_stack_with_no_layer": 0.209}, "r2SCAN": {"vacuum_step_hafnia_less_silica_eV": -1.172, "slab_gap_eV": 3.796, "highest_filled_state_shares": {"O": 0.95, "Si": 0.0, "Hf": 0.04, "Nb": 0.01, "Ga": 0.0}, "lowest_empty_state_shares": {"O": 0.33, "Si": 0.0, "Hf": 0.02, "Nb": 0.62, "Ga": 0.03}, "threshold_shift_V": -0.353, "largest_force_left_eV_per_angstrom": 0.134, "dopants": {"Ga": {"effective_coordination_number": 4.11, "oxygen_bond_angstrom": 1.873, "share_of_its_oxygens_on_Si": 0.08, "share_of_its_oxygens_on_Hf": 0.38}, "Nb": {"effective_coordination_number": 4.46, "oxygen_bond_angstrom": 1.905, "share_of_its_oxygens_on_Si": 0.16, "share_of_its_oxygens_on_Hf": 0.47}}, "Si_O_Si_bridges": 46, "oxygens_on_one_Si": 4, "O_O_bonds": 0}, "structure_from_the_learned_potentials": {"cell_angstrom": [10.5, 10.5, 29.0], "elements": "O Si Si O O O Si O O O O Si O Si Si O Si Si O O O Si Si O O O O O O O O O Si O O O Si Si O O O Si O O O O Si O Si O Si O O O O Si O O Si Si O O Si Si O O Si O Si O O O Hf O O Hf O O Hf O O O Hf Hf Hf O O Hf O O Hf O O Hf O O O Hf O O O O O O Hf Hf O O O O O O O O O O O Hf Hf O O O O O O Hf Hf O O Hf O O Hf Hf Hf O O O O Hf O Hf Hf Hf O O Nb O O O O O Ga O O O Nb O O Ga O Nb Ga Ga O O O Nb", "tags": "110111100111101011111011101101111001010000000011000001100111110010010000122122112221122122111222111111122111211212221221112122122211222221111221111111111111111111111111", "positions_angstrom": [[1.652, 2.621, 9.426], [1.759, 8.068, 9.247], [0.545, 3.571, 8.706], [0.63, 2.772, 11.877], [10.061, 4.001, 9.913], [8.425, 3.103, 11.785], [4.729, 2.459, 11.568], [4.433, 6.752, 5.119], [5.133, 9.379, 5.615], [8.346, 9.631, 10.338], [4.847, 5.484, 9.348], [7.607, 7.049, 12.46], [10.124, 8.481, 14.507], [8.955, 9.348, 6.756], [5.171, 10.396, 13.05], [5.259, 4.156, 5.175], [9.965, 6.785, 10.826], [6.902, 9.313, 11.025], [0.334, 5.684, 11.655], [5.049, 1.79, 10.102], [7.486, 5.464, 12.287], [8.358, 6.497, 8.009], [2.675, 9.762, 11.462], [5.799, 3.565, 11.991], [3.279, 3.179, 11.435], [4.256, 7.725, 7.556], [8.95, 6.466, 9.551], [9.106, 7.485, 12.026], [6.817, 6.023, 7.933], [4.732, 1.425, 12.807], [6.656, 7.757, 11.347], [6.653, 10.177, 12.38], [5.876, 0.696, 9.233], [9.848, 2.943, 7.732], [9.446, 10.3, 7.97], [4.041, 9.512, 12.276], [4.066, 5.213, 5.553], [1.97, 2.342, 11.001], [5.896, 3.523, 7.585], [5.955, 1.586, 5.66], [10.474, 4.151, 5.442], [6.244, 3.152, 6.039], [1.408, 8.662, 7.792], [2.59, 8.597, 5.552], [10.284, 9.016, 5.83], [8.441, 7.936, 7.329], [7.194, 4.129, 11.462], [9.746, 1.351, 10.204], [6.064, 0.06, 6.273], [7.864, 3.404, 5.853], [1.165, 8.214, 6.259], [2.559, 4.74, 5.105], [1.379, 4.453, 7.608], [7.416, 1.205, 9.089], [2.309, 0.807, 11.264], [1.242, 4.994, 6.057], [0.971, 6.608, 6.088], [2.501, 6.626, 9.131], [9.757, 2.79, 10.962], [8.783, 0.362, 9.355], [5.761, 9.782, 10.003], [7.083, 4.226, 9.849], [9.262, 3.897, 6.517], [3.867, 6.323, 8.346], [2.744, 9.093, 10.006], [5.434, 0.229, 7.773], [4.122, 8.143, 5.958], [0.454, 7.867, 10.144], [6.134, 4.733, 8.646], [9.126, 5.378, 7.159], [7.634, 10.082, 6.116], [3.843, 5.244, 7.152], [5.717, 5.011, 16.22], [5.576, 7.713, 22.078], [5.574, 10.436, 21.884], [0.148, 2.4, 18.342], [9.075, 7.713, 22.076], [7.327, 5.227, 23.839], [0.14, 7.601, 18.435], [5.823, 0.856, 18.12], [9.078, 10.436, 21.885], [0.324, 2.786, 23.889], [9.075, 3.934, 23.466], [8.955, 4.916, 19.766], [7.229, 2.202, 18.186], [3.824, 5.227, 23.84], [9.073, 2.462, 22.076], [3.99, 7.816, 18.579], [3.824, 8.035, 23.891], [7.325, 2.785, 23.895], [9.252, 10.295, 19.807], [0.319, 1.188, 20.218], [9.862, 4.724, 14.493], [9.076, 9.183, 23.468], [0.326, 8.035, 23.891], [0.326, 10.478, 23.842], [6.294, 3.25, 16.787], [2.11, 5.203, 19.783], [5.683, 7.911, 16.622], [0.22, 6.395, 16.527], [5.493, 5.937, 18.109], [7.303, 6.199, 20.159], [0.213, 6.337, 20.241], [0.324, 5.228, 23.84], [2.076, 3.933, 23.466], [7.27, 7.375, 18.132], [3.934, 6.406, 20.247], [5.921, 8.545, 19.1], [7.325, 10.476, 23.842], [3.824, 1.098, 20.262], [7.364, 0.803, 20.225], [9.077, 5.187, 21.882], [3.661, 3.985, 19.477], [2.076, 10.436, 21.885], [5.576, 5.187, 21.883], [5.576, 2.462, 22.079], [8.697, 8.55, 19.102], [5.576, 3.934, 23.466], [7.325, 6.598, 22.366], [2.134, 6.766, 18.458], [7.869, 10.317, 15.316], [0.582, 9.14, 19.794], [2.076, 2.461, 22.077], [9.046, 1.083, 18.19], [3.825, 2.786, 23.892], [3.825, 1.347, 22.368], [5.408, 4.845, 19.833], [7.326, 8.035, 23.893], [2.074, 5.187, 21.883], [2.076, 9.183, 23.467], [0.451, 3.91, 19.619], [1.703, 1.131, 18.077], [0.324, 6.597, 22.365], [5.576, 9.183, 23.468], [0.324, 1.347, 22.366], [2.075, 7.713, 22.075], [3.825, 10.477, 23.843], [0.304, 0.543, 15.618], [0.711, 3.517, 16.7], [2.199, 10.395, 19.703], [9.056, 6.184, 18.263], [7.324, 1.347, 22.368], [3.825, 6.598, 22.365], [5.449, 10.41, 19.787], [2.146, 3.923, 13.971], [1.942, 6.422, 13.873], [9.567, 5.028, 16.32], [7.082, 3.625, 19.66], [3.719, 9.057, 20.103], [2.945, 9.43, 17.813], [2.85, 1.508, 15.708], [8.205, 8.283, 16.598], [9.507, 9.639, 15.928], [7.228, 7.622, 13.92], [2.439, 9.097, 15.122], [8.982, 3.67, 17.897], [6.732, 8.824, 15.296], [3.558, 4.54, 16.163], [5.272, 9.879, 14.563], [2.279, 3.241, 15.763], [1.487, 9.097, 12.346], [1.31, 8.228, 13.994], [3.388, 5.285, 14.404], [0.713, 4.907, 13.266], [7.692, 5.575, 16.196], [0.332, 9.146, 17.169], [5.134, 5.586, 14.374], [1.918, 0.059, 16.395]]}, "structure_after_r2SCAN": {"cell_angstrom": [10.5, 10.5, 29.0], "elements": "O Si Si O O O Si O O O O Si O Si Si O Si Si O O O Si Si O O O O O O O O O Si O O O Si Si O O O Si O O O O Si O Si O Si O O O O Si O O Si Si O O Si Si O O Si O Si O O O Hf O O Hf O O Hf O O O Hf Hf Hf O O Hf O O Hf O O Hf O O O Hf O O O O O O Hf Hf O O O O O O O O O O O Hf Hf O O O O O O Hf Hf O O Hf O O Hf Hf Hf O O O O Hf O Hf Hf Hf O O Nb O O O O O Ga O O O Nb O O Ga O Nb Ga Ga O O O Nb", "tags": "110111100111101011111011101101111001010000000011000001100111110010010000122122112221122122111222111111122111211212221221112122122211222221111221111111111111111111111111", "positions_angstrom": [[1.68, 2.648, 9.407], [1.758, 8.054, 9.243], [0.545, 3.571, 8.706], [0.657, 2.677, 11.863], [10.08, 3.988, 9.929], [8.445, 3.083, 11.775], [4.728, 2.49, 11.556], [4.433, 6.752, 5.119], [5.133, 9.379, 5.615], [8.297, 9.633, 10.323], [4.849, 5.486, 9.346], [7.613, 7.048, 12.415], [10.082, 8.747, 14.596], [8.955, 9.348, 6.756], [5.115, 10.394, 13.05], [5.259, 4.156, 5.175], [9.954, 6.806, 10.816], [6.86, 9.3, 11.014], [0.29, 5.698, 11.672], [5.057, 1.85, 10.077], [7.529, 5.46, 12.256], [8.358, 6.497, 8.009], [2.647, 9.795, 11.45], [5.826, 3.563, 11.997], [3.285, 3.224, 11.454], [4.256, 7.725, 7.556], [8.946, 6.468, 9.545], [9.102, 7.53, 12.002], [6.817, 6.023, 7.933], [4.721, 1.423, 12.768], [6.642, 7.733, 11.302], [6.597, 10.099, 12.41], [5.861, 0.724, 9.231], [9.848, 2.943, 7.732], [9.446, 10.3, 7.97], [3.966, 9.491, 12.332], [4.066, 5.213, 5.553], [2.001, 2.365, 10.981], [5.896, 3.523, 7.585], [5.955, 1.586, 5.66], [10.474, 4.151, 5.442], [6.244, 3.152, 6.039], [1.408, 8.662, 7.792], [2.59, 8.597, 5.552], [10.284, 9.016, 5.83], [8.441, 7.936, 7.329], [7.222, 4.112, 11.452], [9.742, 1.334, 10.183], [6.064, 0.06, 6.273], [7.864, 3.404, 5.853], [1.165, 8.214, 6.259], [2.559, 4.74, 5.105], [1.379, 4.453, 7.608], [7.406, 1.205, 9.072], [2.445, 0.842, 11.133], [1.242, 4.994, 6.057], [0.971, 6.608, 6.088], [2.488, 6.61, 9.112], [9.79, 2.76, 10.97], [8.767, 0.358, 9.349], [5.712, 9.83, 10.033], [7.088, 4.217, 9.841], [9.262, 3.897, 6.517], [3.867, 6.323, 8.346], [2.745, 9.042, 10.04], [5.434, 0.229, 7.773], [4.122, 8.143, 5.958], [0.449, 7.872, 10.133], [6.134, 4.733, 8.646], [9.126, 5.378, 7.159], [7.634, 10.082, 6.116], [3.843, 5.244, 7.152], [5.531, 5.661, 16.313], [5.291, 8.163, 22.245], [5.29, 10.886, 22.052], [-0.107, 2.844, 18.522], [8.791, 8.162, 22.244], [7.043, 5.676, 24.007], [-0.134, 8.046, 18.581], [5.526, 1.446, 18.317], [8.793, 10.886, 22.052], [0.04, 3.236, 24.057], [8.791, 4.383, 23.634], [8.699, 5.412, 19.926], [6.969, 2.751, 18.404], [3.54, 5.677, 24.007], [8.789, 2.912, 22.244], [3.666, 8.243, 18.86], [3.54, 8.485, 24.059], [7.04, 3.235, 24.062], [8.968, 10.768, 19.967], [0.046, 1.649, 20.382], [9.774, 5.115, 14.633], [8.792, 9.632, 23.635], [0.042, 8.485, 24.058], [0.042, 10.927, 24.009], [6.01, 3.939, 17.18], [1.838, 5.625, 19.965], [5.767, 7.873, 16.436], [0.016, 6.823, 16.728], [5.188, 6.497, 18.319], [7.02, 6.704, 20.312], [-0.092, 6.795, 20.397], [0.04, 5.677, 24.007], [1.792, 4.382, 23.633], [7.005, 7.875, 18.267], [3.65, 6.85, 20.448], [5.576, 9.126, 18.976], [7.041, 10.925, 24.009], [3.531, 1.553, 20.417], [7.08, 1.256, 20.392], [8.793, 5.636, 22.049], [3.407, 4.456, 19.646], [1.792, 10.885, 22.052], [5.292, 5.637, 22.051], [5.292, 2.912, 22.246], [8.404, 9.041, 19.24], [5.292, 4.383, 23.634], [7.04, 7.048, 22.533], [1.839, 7.204, 18.666], [7.878, 10.436, 15.009], [0.291, 9.603, 19.932], [1.792, 2.911, 22.244], [8.776, 1.553, 18.354], [3.541, 3.236, 24.06], [3.541, 1.796, 22.535], [5.162, 5.32, 19.976], [7.042, 8.484, 24.061], [1.79, 5.636, 22.05], [1.791, 9.632, 23.634], [0.199, 4.365, 19.799], [1.393, 1.528, 18.226], [0.04, 7.047, 22.532], [5.292, 9.633, 23.635], [0.04, 1.797, 22.534], [1.791, 8.163, 22.242], [3.541, 10.926, 24.01], [0.156, 0.906, 15.666], [0.534, 3.925, 16.884], [1.911, 10.844, 19.876], [8.756, 6.652, 18.393], [7.04, 1.797, 22.535], [3.54, 7.048, 22.533], [5.164, 10.912, 19.92], [2.002, 4.229, 14.094], [1.844, 6.764, 13.92], [9.407, 5.426, 16.45], [6.862, 4.114, 19.922], [3.451, 9.505, 20.336], [2.698, 9.867, 18.012], [2.674, 1.955, 15.956], [8.015, 8.767, 16.722], [9.41, 9.974, 15.949], [7.281, 7.638, 13.874], [2.312, 9.527, 15.237], [8.76, 4.131, 18.081], [6.776, 8.943, 15.139], [3.358, 5.062, 16.257], [5.217, 9.946, 14.59], [2.119, 3.694, 15.956], [1.383, 9.316, 12.346], [1.269, 8.586, 14.078], [3.27, 5.588, 14.431], [0.603, 5.262, 13.403], [7.586, 5.882, 16.216], [0.154, 9.565, 17.289], [5.016, 5.866, 14.37], [1.73, 0.472, 16.547]]}, "run_times": ["melt and quench of 2 cells with the learned potential PET-MAD, 64 runs (168 atoms): 3,096 to 5,842 s each on 4 vCPUs (AMD EPYC, Intel Xeon).", "r²SCAN relaxation, 127 runs (168 atoms): 116 to 860 s each on 16 vCPUs (AMD EPYC, Intel Xeon).", "HSE06 single point, 4 runs (168 atoms): 423 to 811 s each on 16 vCPUs (AMD EPYC, Intel Xeon)."]}